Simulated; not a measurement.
{"formula": "MgGaF6", "space_group": "Fm-3m", "property": "magnetic moments under pressure", "method": {"name": "r²SCAN, from cells of slightly less and more volume with the shape and atoms relaxed, at 0 K", "program": "dft", "known_error": "In our tests of r²SCAN on three strongly magnetic metals, the net moment's fall with pressure was within 12% of the measured one in two of them, but three times too small in YFe₂, and in 29 crystals whose d ln m/d ln V was 1 or more, another meta-GGA found no magnetic order in half, and typically differed by a factor of two in the rest."}, "notes": ["The remaining notes are on the crystal's structure and ground state.", "r²SCAN can give a metal moments that are too large, or that the real one lacks, and can choose the wrong order."], "caution": "The crystal's structure or ground state is in some doubt; see the notes after the results.", "structure": {"cell": {"a": 7.678}, "sites": [["Mg", "4a", 0, 0, 0], ["Ga", "4b", 0.5, 0.5, 0.5], ["F", "24e", 0.2556, 0, 0]], "relaxed_in": "r²SCAN", "starting_structure": "a calculated one from the Alexandria database"}, "values": {"log_moment_slope_with_log_volume": 0.03, "hydrostatic_bulk_modulus_GPa": 80.7}, "ground_state": {"method": "r²SCAN", "program": "dft", "energy_above_hull_meV_per_atom": 138, "magnetic_order": "ferromagnetic"}, "notes_on_the_results": {"notes": ["With 2% less and more volume (steps of 0.02 in ln V), and the shape and atoms relaxed, in the same magnetic order, the pressure changes by +1.69 and −1.53 GPa, which is a bulk modulus of 80.7 GPa.", "The integral of the spin density's size, which is 0.14 μB per atom, changes by −0.06% when squeezed and by +0.06% when stretched, so d ln m/d ln V is 0.03. The net moment doesn't change.", "The remaining notes are on the crystal's structure and ground state.", "The crystal's carriers and moments are those of holes in its anions' p bands. A functional without exact exchange spreads such holes too far, and so can a hybrid on the same symmetric structure. A real crystal would probably trap them, on single anions or in bonds between two, and not be a magnetic metal."]}, "run_times": {"this_property": ["r²SCAN relaxation in a fixed cell, 3 runs (8 atoms, 9×9×9 k-mesh, spin-polarised): from 6 s (1 step) to 11 s (3 steps) on 16 vCPUs (AMD EPYC), summing to 28 s."]}}